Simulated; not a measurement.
{"formula": "CaLaPS", "space_group": "R3m", "property": "effective masses", "method": {"name": "r²SCAN+rVV10 without spin–orbit coupling or phonons, as the bare bands' conductivity masses, averaged over each edge's carriers at 300 K", "program": "The DFT code and BoltzTraP2 26.3.1", "known_error": "In our tests against HSE06 with spin–orbit coupling, r²SCAN's mean masses were 8% off for the electrons of 12 semiconductors and 13% off for the holes of nine, which were mostly too light."}, "notes": ["A carrier's mass is the harmonic mean over directions.", "The distance to the next band is the least at one k-point, among the states within 0.1 eV of the edge.", "Spin–orbit coupling splits a degenerate valence top, and can make the holes' density-of-states mass lighter.", "Coordinates of k are in the reciprocal axes of the conventional cell.", "The remaining notes are on the crystal's structure and ground state.", "The gap in r²SCAN+rVV10 is typically 20 to 30% too narrow, by our tests."], "values": {"electron_mass_mₑ": 0.38, "electron_masses_by_direction_mₑ": {"in the ab plane": 0.39, "along c": 0.36}, "electron_density_of_states_mass_mₑ": 1.0, "effective_density_of_conduction_states_at_300_K_per_cm3": 2.5e+19, "conduction_bottom_at": "zone-boundary point k = (0, 0.5, 1)", "distance_to_the_next_conduction_band_eV": 2.07, "hole_mass_mₑ": 1.1, "hole_masses_by_direction_mₑ": {"in the ab plane": 1.1, "along c": 1.1}, "hole_density_of_states_mass_mₑ": 1.6, "effective_density_of_valence_states_at_300_K_per_cm3": 5e+19, "valence_top_at": "Γ", "distance_to_the_next_valence_band_eV": 0.0}, "structure": {"cell": {"a": 4.196, "c": 20.209}, "sites": [["Ca", "3a", 0, 0, 0], ["La", "3a", 0, 0, 0.4949], ["P", "3a", 0, 0, 0.7492], ["S", "3a", 0, 0, 0.2504]], "relaxed_in": "r²SCAN+rVV10", "starting_structure": "a calculated one from the Alexandria database"}, "ground_state": {"method": "r²SCAN+rVV10", "program": "dft", "energy_above_hull_meV_per_atom": 77, "magnetic_order": "none"}, "notes_on_the_results": {"notes": ["Two bands meet at the valence top, to within 5 meV."]}, "run_times": {"this_property": ["r²SCAN+rVV10 single point with band energies, 6 runs (4 atoms, 108 k-points): from 8 s (bands at 58 k-points) to 15 s (bands at 320 k-points) on 4 vCPUs (AMD EPYC), summing to 67 s.", "BoltzTraP2, band interpolation and Boltzmann transport (4 atoms, 4 bands, 763 irreducible k-points): 45 s on 4 vCPUs (AMD EPYC).", "Together these used 7.5 vCPU-minutes."]}}